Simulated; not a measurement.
{"title": "On α-AlF₃(01-12) with one added AlF₃ unit, Ga(NMe₂)₃ hands one NMe₂ to one Al atom, and leaves with one of the surface's halogen atoms", "sort": "barrier of a ligand exchange", "process": "A model of a step in thermal atomic layer etching. Materials and reagents are varied systematically, so this pair needn't be a known or workable etch.", "equation": "F* + Ga(NMe₂)₃ → NMe₂* + GaF(NMe₂)₂", "notation": "A star marks what is bound to the surface. Each gas is the one written molecule, though some would condense or form dimers, as those of Al and Ga do strongly. NMe₂ is dimethylamide.", "surface": "α-AlF₃(01-12) with one added AlF₃ unit. The reacting atom is the added Al. It starts with 5 F as neighbours, of which 1 F is terminal. Only paths that hand the ligand to that atom were searched.", "series": [{"series": "On fluorides and fluorinated surfaces, Ga(NMe₂)₃ hands one NMe₂ to a metal atom, and leaves with one of the surface's halogen atoms", "what_changes": "the surface", "here": "α-AlF₃(01-12) with one added AlF₃ unit"}, {"series": "On surfaces of AlF₃, Ga(NMe₂)₃ hands one NMe₂ to a metal atom, and leaves with one of the surface's halogen atoms", "what_changes": "the face or the site", "here": "α-AlF₃(01-12) with one added AlF₃ unit"}, {"series": "On α-AlF₃(01-12) with one added AlF₃ unit, a reagent hands one NMe₂ to one Al atom, and leaves with one of the surface's halogen atoms", "what_changes": "the reagent", "here": "Ga(NMe₂)₃"}, {"series": "On α-AlF₃(01-12) with one added AlF₃ unit, M(NMe₂)₃ hands one NMe₂ to one Al atom, and leaves with one of the surface's halogen atoms", "what_changes": "the central atom M", "here": "Ga"}, {"series": "On α-AlF₃(01-12) with one added AlF₃ unit, GaL₃ hands one L to one Al atom, and leaves with one of the surface's halogen atoms", "what_changes": "the ligand L", "here": "NMe₂"}], "method": {"slab": "The slab was cut from the crystal, at r²SCAN+rVV10's lattice, as a stoichiometric and nonpolar one whose ending the learned potential PET-MAD chose. Both its sides were relaxed in r²SCAN+rVV10 before its lowest atoms were held. One formula unit was then put on top, in the lowest place that the potential found, as a model of a rough surface. For this record DFT relaxed all but the 56 held atoms of the slab's 196 (Al₄₉F₁₄₇), in a periodic cell of 13.87 by 13.87 Å at 88° (1.92 nm²) that is 30 Å high.", "dft": "Plane-wave PAW DFT, with a cutoff of 570 eV (around which the plane waves fade out), the Γ point alone, Gaussian smearing of 0.02 eV and a dipole correction. Each gas is one molecule in a box, at the same cutoff. Structures were converged on r²SCAN+rVV10's own forces, to 0.03 eV/Å unless a doubt says otherwise, by our optimiser, in which a learned potential only chooses the next point. Each energy is then a single point with a search for lower electronic states, magnetic ones included. The values in HSE06-D3(BJ), rev-vdW-DF2, RPBE and ωB97M-V are such single points on r²SCAN+rVV10's structures, and not those methods' own minima or saddles. RPBE has no dispersion term, so can put a state that dispersion binds, as it does a large adsorbed molecule, far too high.", "search": "Paths were searched with the potential PET-MAD (PET-MAD-S 1.6, learned from r²SCAN without spin), with D3(BJ) added. From 45 choices of reacting atoms it relaxed 222 poses with the bonds half made, tried to climb from 44 of them to saddles, and drove the bonds from 20 other starts, and found 21 paths, repeats included. The choices were of these sorts: Ga goes to a terminal F of the same Al atom; Ga goes to a bridging F of the same Al atom; Ga goes to a bridging F that isn't bonded to that Al atom. 3 of the lowest paths were then tried in DFT. The record gives one that runs downhill from the gas if there is one, and otherwise the lowest, preferring those without side reactions. Each saddle has a negative curvature in DFT, and was followed down on both sides. A lower path, or another reaction altogether, may exist. Any barrier between the gas and the path's start wasn't searched for in DFT. Where a path's products lie above its saddle, it was ranked mostly by their energy in the potential. The potential also searched for deeper bound states, from about 30 starts in which the ligand had already passed. By the potential, none was deep enough for its rise to the products to exceed the path's largest. DFT relaxed the adsorbed complex from a given start, which came from this gas on another form of this face.", "zero_point_terms": "They are harmonic, from the vibrations of 18 atoms at and around the reacting bonds, with all the others held. None is given for a value whose free molecule isn't wholly among those atoms.", "warnings": "The optimiser's points go through the program's interface for dynamics, which can warn of a trajectory's energy whenever the search jumps to an unrelated structure. A real change of electronic state at a given structure shows against its single point, and is then listed as a doubt."}, "known_errors": ["This sort missed our check against the temperatures at which chlorosilanes begin to exchange Cl for F on fluoride powders, which tests only an order. Over 14 cases, the path's highest point over the free reagent in r²SCAN+rVV10 put 16 of 22 like pairs (73%) in the measured order, where the mark was 75% and chance gives 50%. No other reagent or sort of surface was tested. Si(CH₃)₄, which doesn't react, lay above SiCl₄ on 5 of the 5 fluorides that have both values, where the mark was 5 of 6. No single step's measured barrier was found.", "A search with twice the effort and another seed led DFT to a highest saddle or a product over 0.1 eV lower in 8 of 28 repeated cases (by up to 1.19 eV), and to another sort of outcome in 3. On bare oxides alone, it found a lower one in 4 of 7. A finer k-mesh changed 14 cases' energies by 0.003 eV on average (0.4% of their mean size), and by at most 0.01.", "Molecules and crystals passed our check of the changes between like cases, against measured or tabulated enthalpies, which include the vibrations that these energies lack. r²SCAN+rVV10's mean errors, with their shares of the enthalpies' mean size, were 0.17 eV (5%) for 19 sublimations of halides, 0.10 eV (9%) for 13 gaseous dimers and adducts, 0.31 eV (33%) for 9 gas reactions that each exchange two to four F for Cl (half of it from InF₃ alone) and 0.33 eV (35%) for 4 reactions that form gaseous acetylacetonates. In the first two groups its values mostly lie above the enthalpies. On r²SCAN+rVV10's structures the four shares were 4, 8, 50 and 52% in HSE06-D3(BJ); 11, 10, 39 and 46% in rev-vdW-DF2; 43, 42, 41 and 53% in RPBE; 4, 5, 35 and 24% in ωB97M-V.", "Energies are electronic ones, extrapolated to no smearing, with no zero-point, thermal or entropy terms and no spin–orbit coupling. They hold for this slab and coverage, and the slab's size wasn't varied for this case."], "doubts": ["Some of these results are doubtful; see the notes after them."], "reacting_bonds": {"site_and_mechanism": "Ga goes to a bridging F of the same Al atom", "bonds_to_form": ["N198–Al193", "Ga197–F194"], "bonds_to_break": ["Ga197–N198"], "bonds_free_to_break_or_stay": ["F194–Al47", "F194–Al193"]}, "outcome": "4 saddles were found on the path. The step's largest rise is from the adsorbed complex to the products apart.", "values": [{"quantity": "barrier", "definition": "The energy of saddle 1 less that of the adsorbed complex. It's the path's largest rise from a minimum to a later saddle. The path itself starts 2.17 eV above the latter, and no barrier between those two was calculated.", "eV": {"r²SCAN+rVV10": 2.64, "HSE06-D3(BJ)": 2.47, "rev-vdW-DF2": 2.18, "RPBE": 1.16, "ωB97M-V": 2.68}, "agreement": "The slab's 4 methods with dispersion span 0.50 eV, or 19% of r²SCAN+rVV10's value.", "zero_point_term_to_add_eV": {"r²SCAN+rVV10": -0.02}}, {"quantity": "saddle's energy from the gas", "definition": "The energy of saddle 1 less that of the reactants apart. It's negative where the saddle lies below the gas's level.", "eV": {"r²SCAN+rVV10": -0.79, "HSE06-D3(BJ)": -0.6, "rev-vdW-DF2": -0.55, "RPBE": 0.9, "ωB97M-V": -0.71}, "agreement": "The slab's 4 methods with dispersion agree on the sign, and span 0.24 eV, or 30% of r²SCAN+rVV10's value. RPBE, without dispersion, has the opposite sign to r²SCAN+rVV10."}, {"quantity": "reverse barrier", "definition": "The energy of saddle 1 less that of the path's end. It's the largest such rise on the way back from the path's end.", "eV": {"r²SCAN+rVV10": 1.49, "HSE06-D3(BJ)": 1.55, "rev-vdW-DF2": 1.42, "RPBE": 1.53, "ωB97M-V": 1.53}, "agreement": "The slab's 4 methods with dispersion span 0.13 eV, or 9% of r²SCAN+rVV10's value.", "zero_point_term_to_add_eV": {"r²SCAN+rVV10": 0.0}}, {"quantity": "largest rise", "definition": "Each method's own largest rise from one state to a later one, between the reactants and the products, among the states that it calculated. In r²SCAN+rVV10 it's from the adsorbed complex to the products apart.", "eV": {"r²SCAN+rVV10": 4.18, "HSE06-D3(BJ)": 3.69, "rev-vdW-DF2": 3.27, "RPBE": 1.16, "ωB97M-V": 4.07}, "agreement": "The slab's 4 methods with dispersion span 0.91 eV, or 22% of r²SCAN+rVV10's value."}, {"quantity": "adsorption energy", "definition": "The energy of the adsorbed complex less that of the reactants apart. It's negative where the gas binds. That state is a chemically bound adduct, with Ga197–F177 formed. The whole face wasn't searched.", "eV": {"r²SCAN+rVV10": -3.43, "HSE06-D3(BJ)": -3.07, "rev-vdW-DF2": -2.72, "RPBE": -0.26, "ωB97M-V": -3.39}, "agreement": "The slab's 4 methods with dispersion agree on the sign, and span 0.71 eV, or 21% of r²SCAN+rVV10's value. RPBE, without dispersion, has the same sign as r²SCAN+rVV10."}, {"quantity": "reaction energy", "definition": "The energy of the products apart less that of the reactants apart. It's negative where the step releases energy. The surface after was relaxed from this path's end, and may not be in its lowest form.", "eV": {"r²SCAN+rVV10": 0.75, "HSE06-D3(BJ)": 0.62, "rev-vdW-DF2": 0.54, "RPBE": 0.24, "ωB97M-V": 0.68}, "agreement": "The slab's 4 methods with dispersion agree on the sign, and span 0.21 eV, or 28% of r²SCAN+rVV10's value. RPBE, without dispersion, has the same sign as r²SCAN+rVV10."}, {"quantity": "reaction energy before anything leaves", "definition": "The energy of the path's end less that of the reactants apart.", "eV": {"r²SCAN+rVV10": -2.28, "HSE06-D3(BJ)": -2.14, "rev-vdW-DF2": -1.97, "RPBE": -0.63, "ωB97M-V": -2.24}, "agreement": "The slab's 4 methods with dispersion agree on the sign, and span 0.31 eV, or 14% of r²SCAN+rVV10's value. RPBE, without dispersion, has the same sign as r²SCAN+rVV10."}, {"quantity": "desorption energy of what leaves", "definition": "The energy of the products apart less that of the path's end. It includes the surface's relaxation afterwards, and no barrier to it was searched for.", "eV": {"r²SCAN+rVV10": 3.03, "HSE06-D3(BJ)": 2.77, "rev-vdW-DF2": 2.51, "RPBE": 0.86, "ωB97M-V": 2.92}, "agreement": "The slab's 4 methods with dispersion agree on the sign, and span 0.52 eV, or 17% of r²SCAN+rVV10's value. RPBE, without dispersion, has the same sign as r²SCAN+rVV10."}, {"quantity": "reaction energy once the surface has settled", "definition": "The same equation's energy, with the surface after in the lowest form that a separate search found for the ligand on that atom. It was relaxed by DFT, at a cutoff of 570 eV throughout, and no path to it was calculated. This record's doubts don't cover that form.", "eV": {"r²SCAN+rVV10": -0.37, "rev-vdW-DF2": -0.37, "RPBE": 0.02, "HSE06-D3(BJ)": -0.37, "ωB97M-V": -0.42}, "agreement": "The slab's 4 methods with dispersion agree on the sign, and span 0.05 eV, or 14% of r²SCAN+rVV10's value."}], "notes": ["No rate is given, since the barrier or the vibrations that were calculated don't support one."], "states": {"about": "All of these are r²SCAN+rVV10's, unless a key names another method. An atom's number is its place in the cell, and a bonded neighbour is any atom within about 1.3 times the sum of the covalent radii, which at a saddle can be a mere contact. Energies count from the surface before the step, with any arriving gas far away. An imaginary wavenumber is from DFT's curvature along a direction that the optimiser's model gave, so its size is a lower limit. A slab's gap and edges are those of the whole thin slab at its k-points, surface states and underside included, so they aren't the material's own. Where a molecule has no bound empty level, its LUMO is a state of its box. The dipole is the whole cell's, and is positive where its positive end is on top.", "in_order": [{"state": "the surface before the step", "is": "a minimum", "lengths_Å": {"F194–Al47": 1.84, "F194–Al193": 1.84}, "bonded_neighbours_Å": {"Al47": "F176 1.78, F170 1.78, F65 1.78, F147 1.81, F194 1.84, F146 1.84", "Al193": "F195 1.63, F181 1.83, F196 1.84, F194 1.84, F183 1.85", "F194": "Al47 1.84, Al193 1.84"}, "bader_charges_e": {"Al47": 2.66, "Al193": 2.64, "F194": -0.89}, "gap_eV": {"r²SCAN+rVV10": 6.67, "HSE06-D3(BJ)": 8.11}, "band_edges_from_the_vacuum_eV": {"r²SCAN+rVV10": {"highest_filled": -9.94, "lowest_empty": -3.27}, "HSE06-D3(BJ)": {"highest_filled": -11.13, "lowest_empty": -3.02}}, "dipole_e_Å": 0.18}, {"state": "the arriving gas", "is": "a molecule of GaC₆H₁₈N₃", "lengths_Å": {"Ga197–N198": 1.81}, "bonded_neighbours_Å": {"Ga197": "N198 1.81, N207 1.81, N216 1.81", "N198": "C200 1.44, C199 1.44, Ga197 1.81"}, "bader_charges_e": {"Ga197": 1.65, "N198": -1.27}, "homo_lumo_gap_eV": {"r²SCAN+rVV10": 4.29, "HSE06-D3(BJ)": 4.8}}, {"state": "the adsorbed complex", "is": "a minimum off the path, the lowest that was found with the gas whole, which may lie at another site", "energy_eV": -3.43, "lengths_Å": {"Ga197–N198": 2.05, "N198–Al29": 1.98, "N207–Al31": 1.99}, "bonded_neighbours_Å": {"Al29": "F117 1.79, F137 1.80, F79 1.81, F98 1.82, F80 1.86, N198 1.98", "Al31": "F141 1.78, F144 1.81, F143 1.81, F140 1.83, F142 1.86, N207 1.99", "Ga197": "N216 1.85, N198 2.05, N207 2.06, F177 2.08, F179 2.18", "N198": "C200 1.49, C199 1.50, Al29 1.98, Ga197 2.05", "N207": "C209 1.49, C208 1.50, Al31 1.99, Ga197 2.06"}, "bader_charges_e": {"Al29": 2.63, "Al31": 2.63, "Ga197": 1.8, "N198": -1.34, "N207": -1.34, "sum over the atoms from the gas": 0.09}, "gap_eV": {"r²SCAN+rVV10": 2.97, "HSE06-D3(BJ)": 3.94}, "dipole_e_Å": 1.38, "other_bonds_since_the_reactants": "Al29–N198, Al31–N207, F177–Ga197 and F179–Ga197 formed"}, {"state": "the path's start", "is": "a minimum", "energy_eV": -1.26, "lengths_Å": {"N198–Al193": 5.19, "Ga197–F194": 4.46, "Ga197–N198": 1.83, "F194–Al47": 1.84, "F194–Al193": 1.85}, "other_bonds_since_the_reactants": "Al42–H220, Al44–H211 and F184–Ga197 formed"}, {"state": "saddle 1", "is": "a saddle", "energy_eV": -0.79, "lengths_Å": {"N198–Al193": 2.75, "Ga197–F194": 3.49, "Ga197–N198": 1.9, "F194–Al47": 1.8, "F194–Al193": 1.85}, "angles_deg": {"Ga197–N198–Al193": 122, "F194–Al193–N198": 66, "N198–Ga197–F194": 48, "Al47–F194–Ga197": 118, "Al193–F194–Ga197": 95}, "imaginary_wavenumber_per_cm": 75, "bonded_neighbours_Å": {"Al47": "F170 1.78, F147 1.78, F176 1.79, F65 1.79, F194 1.80, F146 1.83", "Al193": "F195 1.64, F181 1.82, F194 1.85, F183 1.90, F196 1.96", "F194": "Al47 1.80, Al193 1.85", "Ga197": "N207 1.83, N216 1.85, N198 1.90", "N198": "C200 1.47, C199 1.48, Ga197 1.90"}, "bader_charges_e": {"Al47": 2.66, "Al193": 2.64, "F194": -0.9, "Ga197": 1.71, "N198": -1.2}, "gap_eV": {"r²SCAN+rVV10": 2.61, "HSE06-D3(BJ)": 3.5}, "dipole_e_Å": 0.97, "other_bonds_since_the_reactants": "Al42–H220 formed"}, {"state": "intermediate 1", "is": "a minimum", "energy_eV": -1.45, "lengths_Å": {"N198–Al193": 1.97, "Ga197–F194": 3.0, "Ga197–N198": 1.99, "F194–Al47": 1.76, "F194–Al193": 1.85}, "other_bonds_since_the_reactants": "Al42–H220 and F184–Ga197 formed, and Al193–F196 parted"}, {"state": "saddle 2", "is": "a saddle", "energy_eV": -1.26, "lengths_Å": {"N198–Al193": 1.92, "Ga197–F194": 2.37, "Ga197–N198": 2.0, "F194–Al47": 1.76, "F194–Al193": 2.32}, "angles_deg": {"Ga197–N198–Al193": 112, "F194–Al193–N198": 71, "N198–Ga197–F194": 69, "Al47–F194–Ga197": 146, "Al193–F194–Ga197": 87}, "imaginary_wavenumber_per_cm": 96, "bonded_neighbours_Å": {"Al47": "F194 1.76, F176 1.78, F170 1.78, F65 1.79, F147 1.79, F146 1.83", "Al193": "F195 1.65, F181 1.80, F183 1.81, F194 2.32, N198 1.92", "F194": "Al47 1.76, Al193 2.32, Ga197 2.37", "Ga197": "N216 1.83, N207 1.84, N198 2.00, F194 2.37", "N198": "C199 1.49, C200 1.49, Al193 1.92, Ga197 2.00"}, "bader_charges_e": {"Al47": 2.66, "Al193": 2.6, "F194": -0.89, "Ga197": 1.74, "N198": -1.39}, "gap_eV": {"r²SCAN+rVV10": 3.13, "HSE06-D3(BJ)": 4.03}, "dipole_e_Å": 1.39, "other_bonds_since_the_reactants": "Al193–F196 parted"}, {"state": "intermediate 2", "is": "a minimum", "energy_eV": -2.0, "lengths_Å": {"N198–Al193": 1.97, "Ga197–F194": 1.99, "Ga197–N198": 1.99, "F194–Al47": 1.75, "F194–Al193": 3.38}}, {"state": "saddle 3", "is": "a saddle", "energy_eV": -1.77, "lengths_Å": {"N198–Al193": 1.92, "Ga197–F194": 1.98, "Ga197–N198": 2.05, "F194–Al47": 1.76, "F194–Al193": 3.38}, "angles_deg": {"Ga197–N198–Al193": 114, "F194–Al193–N198": 55, "N198–Ga197–F194": 87, "Al47–F194–Ga197": 173, "Al193–F194–Ga197": 71}, "imaginary_wavenumber_per_cm": 103, "bonded_neighbours_Å": {"Al47": "F194 1.76, F176 1.79, F170 1.79, F65 1.79, F147 1.81, F146 1.84", "Al193": "F195 1.65, F196 1.78, F181 1.78, N198 1.92", "F194": "Al47 1.76, Ga197 1.98", "Ga197": "N207 1.82, N216 1.84, N198 2.05, F194 1.98", "N198": "C200 1.50, C199 1.50, Al193 1.92, Ga197 2.05"}, "bader_charges_e": {"Al47": 2.66, "Al193": 2.59, "F194": -0.85, "Ga197": 1.79, "N198": -1.41}, "gap_eV": {"r²SCAN+rVV10": 2.83, "HSE06-D3(BJ)": 3.73}, "dipole_e_Å": 1.32, "other_bonds_since_the_reactants": "F183–Al193 parted"}, {"state": "intermediate 3", "is": "a minimum", "energy_eV": -2.27, "lengths_Å": {"N198–Al193": 1.88, "Ga197–F194": 2.01, "Ga197–N198": 2.08, "F194–Al47": 1.78, "F194–Al193": 3.7}, "other_bonds_since_the_reactants": "F183–Al193 parted"}, {"state": "saddle 4", "is": "a saddle", "energy_eV": -1.88, "lengths_Å": {"N198–Al193": 1.81, "Ga197–F194": 1.93, "Ga197–N198": 2.9, "F194–Al47": 1.79, "F194–Al193": 3.76}, "angles_deg": {"Ga197–N198–Al193": 106, "F194–Al193–N198": 59, "N198–Ga197–F194": 81, "Al47–F194–Ga197": 158, "Al193–F194–Ga197": 77}, "imaginary_wavenumber_per_cm": 85, "bonded_neighbours_Å": {"Al47": "F170 1.79, F65 1.79, F194 1.79, F176 1.81, F147 1.82, F146 1.82", "Al193": "F195 1.64, F181 1.76, F196 1.77, N198 1.81", "F194": "Al47 1.79, Ga197 1.93", "Ga197": "N207 1.79, N216 1.83, F194 1.93", "N198": "C199 1.47, C200 1.47, Al193 1.81"}, "bader_charges_e": {"Al47": 2.66, "Al193": 2.58, "F194": -0.84, "Ga197": 1.79, "N198": -1.48}, "gap_eV": {"r²SCAN+rVV10": 3.34, "HSE06-D3(BJ)": 4.26}, "dipole_e_Å": 1.39, "other_bonds_since_the_reactants": "Al42–H220 formed, and F183–Al193 parted"}, {"state": "the path's end", "is": "a minimum", "energy_eV": -2.28, "lengths_Å": {"N198–Al193": 1.75, "Ga197–F194": 1.95, "Ga197–N198": 4.5, "F194–Al47": 1.79, "F194–Al193": 4.27}, "bonded_neighbours_Å": {"Al47": "F170 1.78, F194 1.79, F65 1.79, F146 1.82, F147 1.82, F176 1.83", "Al193": "F195 1.65, F196 1.76, F181 1.80, N198 1.75", "F194": "Al47 1.79, Ga197 1.95", "Ga197": "N207 1.78, N216 1.82, F194 1.95, F184 1.98", "N198": "C199 1.45, C200 1.45, Al193 1.75"}, "bader_charges_e": {"Al47": 2.66, "Al193": 2.59, "F194": -0.84, "Ga197": 1.85, "N198": -1.53}, "gap_eV": {"r²SCAN+rVV10": 3.01, "HSE06-D3(BJ)": 3.95}, "dipole_e_Å": 1.29, "other_bonds_since_the_reactants": "Al42–H220 and F184–Ga197 formed, and F183–Al193 parted"}, {"state": "the surface after the step", "is": "a minimum", "lengths_Å": {"N198–Al193": 1.75}, "bonded_neighbours_Å": {"Al47": "F147 1.72, F65 1.75, F170 1.75, F176 1.76, F146 1.78", "Al193": "F195 1.65, F196 1.77, F181 1.82, N198 1.75", "N198": "C199 1.45, C200 1.45, Al193 1.75"}, "bader_charges_e": {"Al47": 2.66, "Al193": 2.58, "N198": -1.54}, "gap_eV": {"r²SCAN+rVV10": 2.55, "HSE06-D3(BJ)": 3.51}, "band_edges_from_the_vacuum_eV": {"r²SCAN+rVV10": {"highest_filled": -5.56, "lowest_empty": -3.01}, "HSE06-D3(BJ)": {"highest_filled": -6.27, "lowest_empty": -2.76}}, "dipole_e_Å": 0.44, "other_bonds_since_the_reactants": "F183–Al193 parted"}, {"state": "the leaving gas", "is": "a molecule of GaC₄H₁₂N₂F", "lengths_Å": {"Ga197–F194": 1.76}, "bonded_neighbours_Å": {"F194": "Ga197 1.76", "Ga197": "F194 1.76, N207 1.79, N216 1.79"}, "bader_charges_e": {"F194": -0.75, "Ga197": 1.75}, "homo_lumo_gap_eV": {"r²SCAN+rVV10": 4.14, "HSE06-D3(BJ)": 4.94}}]}, "structures": {"about": "Positions in Å of the reacting groups and the atoms that hold them, with the vacuum along +z. The minima and saddles are r²SCAN+rVV10's. The slab is periodic in its plane, so two bonded atoms may be printed a cell apart.", "the path's start": "Al42 3.71 -3.12 14.68; Al44 0.07 -6.52 14.77; Al47 0.44 0.42 14.71; F65 -1.26 0.06 15.15; F146 2.19 0.67 14.22; F147 0.00 0.53 12.96; F170 0.01 2.13 14.71; F176 0.72 -1.33 14.54; F181 3.51 0.87 16.35; F183 1.04 3.38 16.57; F184 -0.03 -2.66 16.51; Al193 2.30 2.09 16.96; F194 1.08 0.82 16.39; F195 2.33 2.02 18.59; F196 3.60 3.28 16.41; Ga197 0.83 -3.19 18.32; N198 -0.04 -1.91 19.29; C199 0.36 -1.63 20.65; C200 -1.35 -1.38 18.99; H201 1.36 -2.04 20.85; H202 -0.33 -2.06 21.40; H203 0.41 -0.55 20.84; H204 -1.37 -0.29 19.11; H205 -2.14 -1.79 19.65; H206 -1.64 -1.60 17.96; N207 0.11 -4.92 18.25; C208 0.66 -6.12 17.81; C209 -1.34 -4.96 18.35; H210 1.74 -6.16 17.83; H211 0.43 -6.38 16.66; H212 0.22 -7.00 18.29; H213 -1.68 -5.85 18.89; H214 -1.82 -4.99 17.36; H215 -1.71 -4.08 18.88; N216 2.64 -2.80 18.15; C217 3.64 -3.60 17.61; C218 3.11 -1.50 18.59; H219 4.60 -3.53 18.13; H220 4.01 -3.24 16.53; H221 3.36 -4.64 17.46; H222 3.74 -1.58 19.49; H223 2.28 -0.84 18.82; H224 3.72 -1.03 17.81", "saddle 1": "Al42 3.74 -3.13 14.63; Al44 0.05 -6.53 14.63; Al47 0.43 0.41 14.64; F65 -1.26 0.07 15.12; F146 2.19 0.64 14.18; F147 -0.02 0.50 12.92; F170 0.02 2.14 14.60; F176 0.70 -1.35 14.49; F181 3.45 0.78 16.40; F183 1.00 3.27 16.58; F184 0.25 -2.59 16.61; Al193 2.23 1.93 17.12; F194 1.03 0.79 16.29; F195 2.54 2.47 18.64; F196 3.54 3.18 16.37; Ga197 1.56 -1.86 18.50; N198 1.22 -0.01 18.79; C199 1.70 0.25 20.16; C200 -0.21 0.33 18.75; H201 2.77 0.06 20.25; H202 1.17 -0.36 20.90; H203 1.54 1.31 20.41; H204 -0.34 1.42 18.85; H205 -0.76 -0.13 19.58; H206 -0.68 0.01 17.82; N207 0.68 -3.15 19.44; C208 1.32 -4.41 19.73; C209 -0.76 -3.28 19.37; H210 2.40 -4.29 19.83; H211 1.13 -5.18 18.96; H212 0.95 -4.82 20.68; H213 -1.16 -3.62 20.33; H214 -1.07 -4.02 18.61; H215 -1.23 -2.33 19.12; N216 3.31 -2.20 18.01; C217 3.73 -3.44 17.50; C218 4.42 -1.30 18.29; H219 4.59 -3.88 18.01; H220 4.20 -3.34 16.43; H221 2.93 -4.17 17.41; H222 5.08 -1.71 19.06; H223 4.06 -0.33 18.62; H224 5.04 -1.15 17.40", "saddle 2": "Al42 3.69 -3.03 14.56; Al44 0.08 -6.57 14.62; Al47 0.40 0.29 14.61; F65 -1.31 -0.02 15.01; F146 2.14 0.64 14.17; F147 -0.04 0.58 12.90; F170 0.10 2.04 14.80; F176 0.66 -1.44 14.27; F181 3.23 1.04 16.36; F183 1.00 3.12 16.73; F184 0.18 -2.61 16.47; Al193 2.07 1.86 17.46; F194 0.88 0.23 16.30; F195 3.01 2.70 18.51; F196 4.37 3.43 16.32; Ga197 1.01 -1.11 18.26; N198 1.04 0.84 18.72; C199 1.52 0.95 20.13; C200 -0.37 1.34 18.71; H201 2.55 0.61 20.21; H202 0.88 0.34 20.77; H203 1.48 1.99 20.45; H204 -0.39 2.39 19.01; H205 -0.96 0.76 19.42; H206 -0.81 1.24 17.72; N207 -0.45 -1.84 19.08; C208 -0.23 -3.18 19.60; C209 -1.78 -1.74 18.50; H210 0.77 -3.28 20.03; H211 -0.36 -3.96 18.83; H212 -0.95 -3.40 20.40; H213 -2.54 -1.86 19.28; H214 -1.95 -2.52 17.75; H215 -1.95 -0.78 18.02; N216 2.72 -1.77 18.14; C217 3.01 -3.13 17.81; C218 3.93 -1.03 18.44; H219 3.58 -3.64 18.59; H220 3.70 -3.19 16.92; H221 2.13 -3.71 17.58; H222 4.44 -1.45 19.32; H223 3.75 0.02 18.65; H224 4.64 -1.09 17.61", "saddle 3": "Al42 3.70 -3.06 14.60; Al44 0.07 -6.55 14.56; Al47 0.45 0.27 14.69; F65 -1.28 -0.01 15.04; F146 2.20 0.64 14.25; F147 0.03 0.64 12.96; F170 0.21 2.01 15.06; F176 0.67 -1.45 14.25; F181 3.51 0.97 16.39; F183 1.20 3.69 16.63; F184 0.10 -2.71 16.47; Al193 3.11 2.27 17.53; F194 0.94 -0.03 16.35; F195 4.30 2.47 18.66; F196 3.83 3.45 16.41; Ga197 1.54 -0.59 18.15; N198 1.76 1.40 18.59; C199 2.19 1.39 20.03; C200 0.37 1.94 18.59; H201 3.17 0.96 20.15; H202 1.46 0.81 20.60; H203 2.21 2.41 20.43; H204 0.37 2.98 18.90; H205 -0.23 1.35 19.29; H206 -0.07 1.87 17.60; N207 0.09 -1.20 19.06; C208 0.24 -2.45 19.79; C209 -1.27 -1.03 18.58; H210 1.27 -2.57 20.14; H211 -0.02 -3.32 19.17; H212 -0.42 -2.46 20.67; H213 -1.97 -0.92 19.42; H214 -1.60 -1.90 17.99; H215 -1.37 -0.15 17.94; N216 3.13 -1.52 18.09; C217 3.18 -2.90 17.73; C218 4.45 -1.00 18.38; H219 3.73 -3.51 18.45; H220 3.80 -3.07 16.77; H221 2.20 -3.32 17.55; H222 4.93 -1.56 19.19; H223 4.43 0.05 18.68; H224 5.12 -1.08 17.51", "saddle 4": "Al42 3.75 -3.08 14.57; Al44 0.10 -6.49 14.52; Al47 0.45 0.37 14.70; F65 -1.27 0.06 15.07; F146 2.20 0.67 14.26; F147 0.03 0.68 12.96; F170 0.20 2.11 15.06; F176 0.65 -1.38 14.30; F181 3.68 0.78 16.35; F183 0.20 4.33 16.43; F184 0.36 -2.57 16.54; Al193 4.00 1.94 17.63; F194 1.00 0.06 16.38; F195 5.50 1.65 18.24; F196 4.19 3.31 16.53; Ga197 1.53 -0.96 17.92; N198 2.57 1.63 18.70; C199 2.78 1.54 20.15; C200 1.32 2.36 18.43; H201 3.74 1.09 20.39; H202 1.98 0.94 20.60; H203 2.75 2.53 20.62; H204 1.36 3.38 18.82; H205 0.48 1.84 18.91; H206 1.12 2.41 17.37; N207 0.18 -0.77 19.08; C208 0.17 -1.59 20.28; C209 -1.15 -0.37 18.65; H210 1.18 -1.90 20.55; H211 -0.44 -2.50 20.16; H212 -0.25 -1.03 21.12; H213 -1.66 0.18 19.45; H214 -1.78 -1.24 18.40; H215 -1.11 0.28 17.78; N216 3.10 -1.90 18.00; C217 3.28 -3.21 17.50; C218 4.36 -1.32 18.45; H219 3.87 -3.83 18.18; H220 3.96 -3.24 16.56; H221 2.36 -3.72 17.26; H222 4.85 -2.00 19.15; H223 4.20 -0.38 18.96; H224 5.06 -1.15 17.62", "the path's end": "Al42 3.74 -3.06 14.59; Al44 0.10 -6.51 14.52; Al47 0.44 0.36 14.72; F65 -1.29 0.05 15.06; F146 2.18 0.65 14.31; F147 0.03 0.67 12.97; F170 0.22 2.08 15.10; F176 0.62 -1.41 14.30; F181 3.65 0.92 16.39; F183 0.30 4.28 16.49; F184 0.23 -2.65 16.53; Al193 4.46 2.05 17.54; F194 0.93 -0.05 16.39; F195 6.00 1.45 17.63; F196 4.43 3.40 16.40; Ga197 1.16 -1.41 17.76; N198 3.47 2.26 18.97; C199 3.94 2.07 20.33; C200 2.06 2.62 18.91; H201 4.99 1.78 20.34; H202 3.37 1.28 20.84; H203 3.84 2.98 20.93; H204 1.86 3.54 19.47; H205 1.43 1.83 19.34; H206 1.73 2.78 17.88; N207 0.10 -0.80 19.06; C208 0.37 -1.10 20.45; C209 -1.10 -0.02 18.85; H210 1.29 -1.69 20.55; H211 -0.44 -1.68 20.91; H212 0.49 -0.18 21.04; H213 -1.04 0.94 19.37; H214 -1.99 -0.55 19.22; H215 -1.26 0.19 17.79; N216 2.85 -2.08 17.93; C217 3.33 -3.32 17.46; C218 3.86 -1.27 18.59; H219 4.01 -3.80 18.18; H220 4.04 -3.22 16.56; H221 2.56 -4.03 17.20; H222 4.28 -1.80 19.46; H223 3.44 -0.33 18.94; H224 4.70 -1.05 17.92"}, "notes_on_the_results": {"doubts": ["The path's start lies 2.17 eV above the adsorbed complex. No path up to it was converged, so a higher saddle may lie there.", "In the adsorbed complex, from which the barrier counts, the gas is bonded to Al29, Al31, F177 and F179 and not to the reacting site. In r²SCAN+rVV10 2.17 eV of that value is its move from there to the path's start.", "This path leaves the surface 1.12 eV above its lowest form, so its reaction energy, and any rise to its products, overstate what the exchange has to cost."]}, "run_times": ["search for a molecule's low forms with the learned potential OrbMol-v2, 2 runs (20 to 28 atoms): 96 to 105 s each on 8 vCPUs (AMD EPYC, Intel Xeon).", "search for the step's paths with the learned potential PET-MAD and D3(BJ) (224 atoms): 18,422 s on 16 vCPUs (AMD EPYC).", "r²SCAN+rVV10 relaxation, with the learned potential PET-MAD choosing the steps, 15 runs (196 to 224 atoms): 78 to 499 s each on 16 vCPUs (AMD EPYC, Intel Xeon, Intel Xeon 6975P-C).", "r²SCAN+rVV10 single point, with a search for lower electronic states, 24 runs (196 to 224 atoms): 101 to 493 s each on 16 vCPUs (AMD EPYC, AMD EPYC 9755, Intel Xeon, Intel Xeon 6975P-C).", "r²SCAN+rVV10 relaxation of a molecule in the DFT code, with the learned potential PET-MAD choosing the steps (28 atoms): 31 s on 16 vCPUs (AMD EPYC).", "r²SCAN+rVV10 single point of a molecule in the DFT code, with a search for lower electronic states, 3 runs (20 to 28 atoms): 36 to 55 s each on 16 vCPUs (AMD EPYC, Intel Xeon).", "r²SCAN+rVV10 search for saddles and their ends in the DFT code, with the learned potential PET-MAD choosing the steps (224 atoms): 31,260 s on 16 vCPUs (Intel Xeon).", "r²SCAN+rVV10 relaxation of a molecule in the DFT code, with the learned potential PET-MAD choosing the steps, 2 runs (20 atoms): 36 to 230 s each on 8 vCPUs (AMD EPYC, Intel Xeon).", "r²SCAN+rVV10 single point of a molecule in the DFT code, with a search for lower electronic states, 2 runs (20 atoms): 37 to 50 s each on 8 vCPUs (AMD EPYC, Intel Xeon).", "rev-vdW-DF2 single point of a molecule in the DFT code, with a search for lower electronic states, 3 runs (20 to 28 atoms): 24 to 44 s each on 16 vCPUs (AMD EPYC, Intel Xeon).", "RPBE single point of a molecule in the DFT code, with a search for lower electronic states, 3 runs (20 to 28 atoms): 15 to 16 s each on 16 vCPUs (AMD EPYC).", "HSE06-D3(BJ) single point of a molecule in the DFT code, with a search for lower electronic states, 3 runs (20 to 28 atoms): 10 to 15 s each on one H200.", "ωB97M-V single point of a molecule in the DFT code, with a search for lower electronic states, 3 runs (20 to 28 atoms): 16 to 29 s each on one H200.", "rev-vdW-DF2 single point of a molecule in the DFT code, with a search for lower electronic states (20 atoms): 213 s on 8 vCPUs (Intel Xeon).", "RPBE single point of a molecule in the DFT code, with a search for lower electronic states (20 atoms): 30 s on 8 vCPUs (Intel Xeon).", "HSE06-D3(BJ) single point of a molecule in the DFT code, with a search for lower electronic states (20 atoms): 14 s on one H100.", "ωB97M-V single point of a molecule in the DFT code, with a search for lower electronic states (20 atoms): 19 s on one H100.", "rev-vdW-DF2 single point, with a search for lower electronic states, 4 runs (196 to 224 atoms): 75 to 172 s each on 16 vCPUs (AMD EPYC, Intel Xeon 6975P-C).", "RPBE single point, with a search for lower electronic states, 4 runs (196 to 224 atoms): 81 to 146 s each on 16 vCPUs (AMD EPYC, AMD EPYC 9755, Intel Xeon).", "HSE06-D3(BJ) single point, with a search for lower electronic states, 3 runs (196 to 204 atoms): 17 to 20 s each on one H200.", "ωB97M-V single point, with a search for lower electronic states, 2 runs (196 to 224 atoms): 44 to 65 s each on one H100.", "rev-vdW-DF2 single points on 7 structures in the DFT code, with a search for lower electronic states (224 atoms): 1,410 s on 16 vCPUs (Intel Xeon).", "RPBE single points on 7 structures in the DFT code, with a search for lower electronic states (224 atoms): 850 s on 16 vCPUs (Intel Xeon).", "HSE06-D3(BJ) single points on 7 structures in the DFT code, with a search for lower electronic states (224 atoms): 216 s on one H100.", "ωB97M-V single points on 7 structures in the DFT code, with a search for lower electronic states (224 atoms): 386 s on one H100.", "r²SCAN+rVV10 force constants by finite differences in the DFT code, 10 runs (28 to 224 atoms): 329 to 7,412 s each on 16 vCPUs (AMD EPYC, Intel Xeon, Intel Xeon 6975P-C).", "r²SCAN+rVV10 force constants by finite differences in the DFT code (20 atoms): 244 s on 8 vCPUs (Intel Xeon).", "search for bound states with the learned potential PET-MAD and D3(BJ), 2 runs (224 atoms): 581 to 645 s each on 16 vCPUs (Intel Xeon).", "HSE06-D3(BJ) single point, with a search for lower electronic states (224 atoms): 25 s on one H100.", "ωB97M-V single point, with a search for lower electronic states, 2 runs (196 to 204 atoms): 51 to 52 s each on one H200.", "search for low forms with the learned potential PET-MAD and D3(BJ) (204 atoms): 1,987 s on 16 vCPUs (AMD EPYC).", "r²SCAN+rVV10 relaxation of a molecule in the DFT code, with the learned potential OrbMol-v2 choosing the steps, 2 runs (20 to 28 atoms): 26 to 39 s each on 16 vCPUs (AMD EPYC)."]}